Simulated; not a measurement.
{"material": "amorphous Hf₀.₅Sc₀.₅O₁.₀₇N₀.₄₆ on GaN", "family": "amorphous insulators on GaN and silicon carbide", "design": {"channel": "GaN", "host": "Sc", "guest": "Hf", "share": 0.5, "nitrogen": 0.3}, "what": "one cell of amorphous Hf₀.₅Sc₀.₅O₁.₀₇N₀.₄₆", "formula": "Hf21Sc21N19O45", "method": "Quenched from the melt with the learned potential PET-MAD, which also gave the vibrations, and relaxed with its cell in r²SCAN (our DFT code). The gap with vibrations is from one snapshot, so its difference from the gap at rest is noisy. A gap is at Γ. It passes over one filled level for every 20 anions, and up to as many empty ones that are spread over fewer than ten atoms. The optical permittivity is from r²SCAN in VASP.", "check_against_measurements": {"summary": "Barriers for holes were compared with 18 photoemission values from three groups, mostly of simple oxides on GaN. A change of insulator within one group's values was 0.63 eV off, against 1.03 eV for predicting no change, but among the metal oxides alone it was hardly better than predicting no change. Barriers for electrons failed the same check (1.6 eV off, no better than no change), and oxynitrides, the interface's own dipole and the other properties are unchecked.", "properties": {"barrier for holes": {"bar": "missed, with an error in a change of 0.63 eV, where 0.5 was allowed and predicting no change gives 1.03", "least_change_taken_as_resolved": "0.65 eV"}}, "failed": {"barrier for electrons": "an error in a change of 1.63 eV, against a bar of 0.50 and 1.60 for predicting no change"}}, "known_limit": "Against 12 measured cases on GaN and SiC, ten of this method's conduction edges were within about 0.8 eV, as often high as low. MgO's was about 3 eV too low, and that of an oxide of Al and Ti 1.5 eV too high. So a change in the barrier for electrons between insulators was no better than predicting none.", "caveats": ["By our own rule, a cell is partly crystallised if its cations' strongest Bragg peak is over half a perfect crystal's. Glassy ones have 0.15 to 0.4 of it, and some lie between.", "The hybrid's gaps of these glasses can miss those of real films by about 2 eV either way. Silica's is 9.9 eV against a measured 8.9 (Afanas'ev and Stesmans, 2000), and MgO's barriers on GaN are 2.3 eV for holes and 0.1 for electrons, against a measured 1.2 and 2.8 (Supardan and colleagues, 2019)."], "quench_ps": 13.8, "partly_crystallised": false, "density_g_cm3": 7.149, "optical_permittivity_zz": 5.353, "gap_ev": {"r2scan": 3.18, "hse06": 4.065, "dielectric_dependent_pbe0": 4.302, "dielectric_dependent_pbe0_with_vibrations": 4.172}, "cations": {"Hf": {"anions_around": 6.095, "median_bond_angstrom": 2.129}, "Sc": {"anions_around": 6.095, "median_bond_angstrom": 2.157}}, "largest_force_left_ev_angstrom": 0.018, "structure_from_learned_potential": {"lattice_angstrom": [[10.977, 0.0, 0.0], [0.0, 10.977, 0.0], [0.0, 0.0, 10.977]], "sites_fractional": [["O", 0.4302, 0.6855, 0.6515], ["Sc", 0.6857, 0.0094, 0.4701], ["O", 0.5824, 0.0363, 0.9727], ["O", 0.3953, 0.7302, 0.8869], ["O", 0.8856, 0.2862, 0.3059], ["O", 0.9828, 0.2773, 0.0581], ["Hf", 0.2855, 0.6023, 0.8215], ["Hf", 0.5565, 0.5462, 0.5802], ["Sc", 0.6962, 0.4668, 0.1235], ["Hf", 0.4283, 0.1047, 0.9131], ["Hf", 0.2009, 0.9888, 0.7399], ["Hf", 0.0456, 0.5973, 0.3209], ["Hf", 0.2158, 0.0591, 0.4425], ["N", 0.3723, 0.4441, 0.788], ["O", 0.403, 0.9619, 0.7771], ["O", 0.8031, 0.0701, 0.3469], ["Hf", 0.9175, 0.6578, 0.0831], ["N", 0.6863, 0.72, 0.6836], ["O", 0.8189, 0.8102, 0.1491], ["Sc", 0.1256, 0.1616, 0.0164], ["O", 0.1822, 0.6391, 0.6723], ["O", 0.577, 0.8241, 0.1541], ["Sc", 0.6984, 0.2826, 0.6597], ["Hf", 0.5006, 0.6881, 0.04], ["O", 0.5553, 0.1451, 0.2777], ["O", 0.3934, 0.7223, 0.3922], ["N", 0.8605, 0.7935, 0.4076], ["O", 0.9212, 0.5467, 0.4675], ["O", 0.6048, 0.9513, 0.6545], ["Sc", 0.2322, 0.3193, 0.7667], ["Sc", 0.9488, 0.1572, 0.4368], ["Hf", 0.7127, 0.7286, 0.2944], ["O", 0.8337, 0.0463, 0.6078], ["Sc", 0.4514, 0.8593, 0.2901], ["O", 0.1247, 0.2172, 0.3898], ["O", 0.3361, 0.7791, 0.13], ["N", 0.3124, 0.9926, 0.2912], ["O", 0.85, 0.5165, 0.9745], ["Hf", 0.2215, 0.9283, 0.1413], ["O", 0.3049, 0.1539, 0.7653], ["Sc", 0.4121, 0.546, 0.3067], ["N", 0.1368, 0.8491, 0.844], ["Sc", 0.7906, 0.4317, 0.3903], ["Sc", 0.3123, 0.3764, 0.0936], ["O", 0.8086, 0.2334, 0.8017], ["Sc", 0.0317, 0.7003, 0.7839], ["N", 0.0488, 0.9902, 0.0928], ["Hf", 0.8258, 0.6779, 0.5655], ["N", 0.0419, 0.994, 0.367], ["N", 0.3039, 0.0556, 0.0414], ["Hf", 0.5185, 0.8087, 0.7624], ["N", 0.3574, 0.1855, 0.4915], ["O", 0.19, 0.3318, 0.9483], ["Sc", 0.7317, 0.6126, 0.8441], ["N", 0.9312, 0.8143, 0.6555], ["O", 0.5674, 0.6008, 0.2053], ["O", 0.6762, 0.6159, 0.4494], ["N", 0.0615, 0.0882, 0.8451], ["N", 0.4193, 0.4711, 0.4817], ["N", 0.2321, 0.9034, 0.5654], ["Hf", 0.9562, 0.1736, 0.7143], ["N", 0.8285, 0.5767, 0.2323], ["N", 0.1225, 0.584, 0.9196], ["O", 0.0959, 0.4364, 0.3899], ["O", 0.2022, 0.2426, 0.1674], ["O", 0.6088, 0.8697, 0.3836], ["Hf", 0.0182, 0.4216, 0.9487], ["Sc", 0.3822, 0.1563, 0.2116], ["Hf", 0.7782, 0.9034, 0.7169], ["Sc", 0.7265, 0.1559, 0.9427], ["N", 0.6284, 0.7684, 0.9135], ["O", 0.9101, 0.5654, 0.703], ["Hf", 0.0099, 0.4365, 0.596], ["Sc", 0.2068, 0.6379, 0.0964], ["O", 0.7864, 0.059, 0.1048], ["Hf", 0.2688, 0.3436, 0.4394], ["O", 0.4367, 0.2739, 0.0068], ["Hf", 0.9945, 0.933, 0.9271], ["O", 0.1182, 0.7159, 0.4406], ["O", 0.0316, 0.3473, 0.7728], ["O", 0.9006, 0.7528, 0.9177], ["Hf", 0.0155, 0.8633, 0.4913], ["Sc", 0.7254, 0.1947, 0.218], ["O", 0.6961, 0.2949, 0.0514], ["Hf", 0.2809, 0.729, 0.5366], ["O", 0.0859, 0.0875, 0.6009], ["N", 0.8987, 0.2956, 0.5671], ["O", 0.0629, 0.7342, 0.1738], ["O", 0.6386, 0.4661, 0.7397], ["O", 0.6603, 0.3686, 0.2799], ["O", 0.3603, 0.5473, 0.0407], ["O", 0.6093, 0.1658, 0.5327], ["Sc", 0.9124, 0.9602, 0.2296], ["O", 0.1853, 0.3807, 0.6019], ["O", 0.5997, 0.5312, 0.9713], ["O", 0.0486, 0.4986, 0.1388], ["Sc", 0.0494, 0.3229, 0.2323], ["Sc", 0.6949, 0.9022, 0.0318], ["Hf", 0.5213, 0.3834, 0.8696], ["N", 0.5538, 0.2166, 0.7842], ["N", 0.3851, 0.3502, 0.2724], ["O", 0.657, 0.3949, 0.5179], ["Sc", 0.5307, 0.2937, 0.4029], ["O", 0.8121, 0.9823, 0.8761], ["O", 0.2338, 0.5737, 0.2632], ["Sc", 0.4685, 0.111, 0.644]]}, "structure_after_r2scan": {"lattice_angstrom": [[10.833, 0.105, 0.062], [0.105, 11.086, -0.034], [0.062, -0.034, 10.984]], "sites_fractional": [["O", 0.415, 0.6769, 0.6657], ["Sc", 0.6722, 0.0355, 0.4246], ["O", 0.573, 0.0291, 0.9704], ["O", 0.3843, 0.7186, 0.9018], ["O", 0.8878, 0.2906, 0.3105], ["O", 0.9778, 0.281, 0.0716], ["Hf", 0.282, 0.6025, 0.8128], ["Hf", 0.5566, 0.5509, 0.5755], ["Sc", 0.7047, 0.4704, 0.1167], ["Hf", 0.4136, 0.0965, 0.9226], ["Hf", 0.2039, 0.9831, 0.7391], ["Hf", 0.0438, 0.6099, 0.3288], ["Hf", 0.2256, 0.0578, 0.4456], ["N", 0.3691, 0.442, 0.8181], ["O", 0.386, 0.9503, 0.7995], ["O", 0.8176, 0.0751, 0.3217], ["Hf", 0.9247, 0.6625, 0.0784], ["N", 0.6729, 0.7223, 0.6758], ["O", 0.8166, 0.8081, 0.1433], ["Sc", 0.1195, 0.156, 0.027], ["O", 0.17, 0.6267, 0.6655], ["O", 0.575, 0.8243, 0.1507], ["Sc", 0.7019, 0.2909, 0.6571], ["Hf", 0.5012, 0.6868, 0.0457], ["O", 0.5769, 0.1452, 0.2865], ["O", 0.4041, 0.7164, 0.4034], ["N", 0.87, 0.786, 0.3968], ["O", 0.9201, 0.5466, 0.4689], ["O", 0.5814, 0.9534, 0.662], ["Sc", 0.2385, 0.3193, 0.7774], ["Sc", 0.9491, 0.1577, 0.4363], ["Hf", 0.716, 0.7271, 0.2903], ["O", 0.8269, 0.0204, 0.5522], ["Sc", 0.4518, 0.8525, 0.2938], ["O", 0.125, 0.2164, 0.3984], ["O", 0.3286, 0.7859, 0.1454], ["N", 0.3308, 0.998, 0.2999], ["O", 0.8529, 0.5187, 0.9761], ["Hf", 0.2081, 0.9312, 0.1714], ["O", 0.3099, 0.1536, 0.766], ["Sc", 0.409, 0.544, 0.2986], ["N", 0.1263, 0.8482, 0.8293], ["Sc", 0.7917, 0.4403, 0.382], ["Sc", 0.3088, 0.3727, 0.0952], ["O", 0.8111, 0.2068, 0.7837], ["Sc", 0.0239, 0.7, 0.7797], ["N", 0.0446, 0.984, 0.0825], ["Hf", 0.8227, 0.6792, 0.5634], ["N", 0.0669, 0.9807, 0.3428], ["N", 0.2972, 0.0509, 0.0569], ["Hf", 0.5091, 0.8051, 0.7681], ["N", 0.3611, 0.1845, 0.4973], ["O", 0.1871, 0.3215, 0.9558], ["Sc", 0.7298, 0.6133, 0.8384], ["N", 0.9215, 0.8114, 0.6518], ["O", 0.5775, 0.6044, 0.2075], ["O", 0.6775, 0.6182, 0.4437], ["N", 0.0674, 0.0913, 0.8468], ["N", 0.4215, 0.4688, 0.4822], ["N", 0.2478, 0.9056, 0.5664], ["Hf", 0.9755, 0.191, 0.7171], ["N", 0.8381, 0.5757, 0.2288], ["N", 0.1237, 0.587, 0.9255], ["O", 0.1002, 0.4426, 0.3988], ["O", 0.2033, 0.2389, 0.1746], ["O", 0.616, 0.8741, 0.3776], ["Hf", 0.0232, 0.4223, 0.9624], ["Sc", 0.39, 0.1562, 0.2104], ["Hf", 0.7646, 0.9159, 0.6884], ["Sc", 0.7121, 0.1484, 0.9258], ["N", 0.6216, 0.7621, 0.9132], ["O", 0.8982, 0.5675, 0.7028], ["Hf", 0.0133, 0.4424, 0.5959], ["Sc", 0.2126, 0.6411, 0.104], ["O", 0.784, 0.0586, 0.0838], ["Hf", 0.272, 0.3416, 0.4466], ["O", 0.4352, 0.264, 0.0163], ["Hf", 0.9862, 0.9381, 0.9158], ["O", 0.1102, 0.7266, 0.452], ["O", 0.0317, 0.3562, 0.7813], ["O", 0.8983, 0.7537, 0.9177], ["Hf", 0.0008, 0.8782, 0.4894], ["Sc", 0.7428, 0.2023, 0.2], ["O", 0.692, 0.2992, 0.0309], ["Hf", 0.2765, 0.7288, 0.5357], ["O", 0.0679, 0.072, 0.5932], ["N", 0.9062, 0.2985, 0.5691], ["O", 0.0624, 0.7383, 0.1762], ["O", 0.6329, 0.4661, 0.7388], ["O", 0.6654, 0.3705, 0.2686], ["O", 0.3722, 0.5434, 0.0894], ["O", 0.6149, 0.1765, 0.537], ["Sc", 0.918, 0.9511, 0.2204], ["O", 0.1875, 0.3728, 0.6116], ["O", 0.6014, 0.5326, 0.9725], ["O", 0.0683, 0.4948, 0.1417], ["Sc", 0.0554, 0.3293, 0.2433], ["Sc", 0.6921, 0.8987, 0.0239], ["Hf", 0.5295, 0.3779, 0.8831], ["N", 0.5623, 0.2178, 0.7901], ["N", 0.3851, 0.3476, 0.2752], ["O", 0.6622, 0.4019, 0.5127], ["Sc", 0.5379, 0.302, 0.4014], ["O", 0.8011, 0.9745, 0.8548], ["O", 0.2291, 0.5929, 0.2816], ["Sc", 0.4738, 0.117, 0.6483]]}, "run_times": ["r²SCAN and HSE06 on the channel's crystal in our DFT code (4 atoms): 11 s on 16 vCPUs (Intel Xeon).", "melt, quench and vibrations of the glass with PET-MAD, 6 runs (106 atoms): 1,974 to 2,204 s each on 4 vCPUs (AMD EPYC).", "r²SCAN relaxation of the glass in our DFT code, 6 runs (106 atoms): 288 to 618 s each on 16 vCPUs (Intel Xeon).", "levels of the glass in our DFT code, once with HSE06 and twice with dielectric-dependent PBE0, 6 runs (106 atoms): 526 to 1,512 s each on 16 vCPUs (Intel Xeon).", "melt and quench of the insulator on the channel with PET-MAD, 10 runs (287 atoms): 548 to 1,653 s each on 16 vCPUs (AMD EPYC, Intel Xeon).", "r²SCAN relaxation of the stack in our DFT code, 10 runs (377 atoms): 414 to 1,389 s each on 16 vCPUs (Intel Xeon)."]}